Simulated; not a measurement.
{"material": "amorphous SiO₂/largely crystalline HfO₂ with an oxide layer of 50% Dy and 50% P", "family": "dipole layers between amorphous silica and largely crystalline hafnia", "design": {"dopant": "Dy", "codopant": "P", "share": 50}, "added_cations_1e14_per_cm2": {"Dy": 3.63, "P": 3.63}, "method": "Learned potentials made this structure. NEP89 quenched the two films, and PET-MAD relaxed them, and then, with every mass set to 25 u, melted the middle of the stack at 5000 K, held it at 3200 K for 4.5 ps, cooled it to 1400 K in 9 ps and then to 100 K, and relaxed it. r²SCAN in our DFT code at 500 eV (PAW, Γ point, dipole correction) then relaxed it for up to 12 steps, towards 0.12 eV/Å. Atoms tagged 0 stayed where the potentials put them, and those tagged 2 moved as one body. The undoped stacks' and crystalline oxides' values were calculated beforehand in our DFT code, with the same PAW files. A threshold shift is the vacuum step of a blank, which is the same stack with a layer of HfO₂, less this stack's. The learned potential is poor for open 4f shells, so it melted Y in place of Dy, and only the DFT relaxation tells the two apart. There Dy is trivalent, with its 4f electrons held in the core, so their levels are left out of the gap. In trials with P alone, no chain of bonds joined the silica to the hafnia in 3 of 16 cells. The shift of such a cell is that of two separate faces with the oxide between them, and not of a bonded gate stack.", "check_against_measurements": "This method missed its check: for six elements, differences between mean shifts were 0.32 V off, where 0.25 was allowed and predicting no change gives 0.44. That supports a large change's direction, and not its size. The other quantities are unchecked. Measured with Dy alone, in other stacks: about −0.25 V from a 1 nm cap, of which an unknown share reached the interface (Van Elshocht et al., Journal of Vacuum Science and Technology B 27, 209, 2009). No measured shift was compared for P.", "limits": "There is no silicon channel, gate metal or fixed charge, and the layer was put at the interface by hand. The potentials have no explicit long-range electrostatics. PET-MAD's energies favour large dipoles more than r²SCAN's do, so it probably exaggerates differences between layers. The slab's free faces can set its gap. The melt's height is fixed by an assumed volume for each oxide, which the added thickness mostly repeats.", "note": "This is one small glass. Its step scatters from glass to glass by 0.6 to 1.2 V, depending on the layer, so only the mean of many is a prediction. A state's shares are as our DFT code divides it among the atoms, and another division would give other shares.", "caution": "Some of these results are doubtful; see the notes after them.", "zero_of_the_shifts": "The blank only adds HfO₂ to HfO₂, which should shift nothing, yet its vacuum step lies 0.26 ± 0.05 V from that of the stack with no layer, for an unknown cause. So the zero of these shifts is unsure by about that much, and those from the blank were mostly more negative than the measured ones. This layer's mean shift is negative from the blank and positive from the stack with no layer, so the calculation doesn't show which way it moves a threshold.", "threshold_shift_of_all_cells_V": {"mean": -0.204, "standard_error": 0.08, "cells": 128, "mean_from_the_stack_with_no_layer": 0.061}, "r2SCAN": {"vacuum_step_hafnia_less_silica_eV": -0.089, "slab_gap_eV": 4.153, "highest_filled_state_shares": {"O": 0.96, "Si": 0.0, "Hf": 0.04, "P": 0.0, "Dy": 0.0}, "lowest_empty_state_shares": {"O": 0.64, "Si": 0.25, "Hf": 0.02, "P": 0.01, "Dy": 0.08}, "threshold_shift_V": -1.519, "largest_force_left_eV_per_angstrom": 0.102, "dopants": {"Dy": {"effective_coordination_number": 5.37, "oxygen_bond_angstrom": 2.284, "share_of_its_oxygens_on_Si": 0.37, "share_of_its_oxygens_on_Hf": 0.42}, "P": {"effective_coordination_number": 3.91, "oxygen_bond_angstrom": 1.54, "share_of_its_oxygens_on_Si": 0.2, "share_of_its_oxygens_on_Hf": 0.53}}, "Si_O_Si_bridges": 43, "oxygens_on_one_Si": 10, "O_O_bonds": 0}, "structure_from_the_learned_potentials": {"cell_angstrom": [10.5, 10.5, 30.0], "elements": "O O O Si O Si O Si O O O Si Si O Si O Si O O Si O O O Si Si O O O Si Si O Si O Si O Si O Si O Si O O Si O Si O O O O Si O O O O O O O O O O Si O Si O Si O O O O O Si O Hf Hf O Hf O O O O O O Hf O Hf Hf O Hf O Hf O O O O O Hf Hf Hf O O Hf O Hf O O O O Hf Hf O O O Hf O O O Hf O O Hf O O O Hf O O O O O O Hf O Hf O O O Hf O O Hf O O Hf O O O P O O O O O O Dy O O O P O P Dy O O O Dy Dy O P", "tags": "111010011010001111101001000000111001010101100100101101010011110010001110222112122122121111221112111212121121212122121122212221212111212212121221111111111111111111111111", "positions_angstrom": [[2.616, 5.751, 10.05], [6.063, 2.902, 16.007], [4.716, 0.614, 10.031], [3.048, 6.274, 8.61], [5.666, 5.431, 9.793], [3.704, 4.766, 6.144], [3.866, 1.414, 7.655], [4.519, 2.047, 10.8], [10.301, 0.218, 14.592], [5.513, 8.206, 5.53], [9.504, 6.542, 14.475], [8.765, 9.824, 6.463], [5.03, 0.634, 8.472], [2.208, 0.648, 5.706], [2.742, 10.461, 11.725], [6.407, 9.424, 12.798], [5.637, 6.993, 9.206], [8.092, 7.41, 12.478], [8.217, 1.319, 10.021], [8.962, 6.721, 6.654], [3.828, 4.89, 12.157], [8.94, 5.704, 7.933], [10.147, 10.12, 5.618], [2.974, 4.429, 10.873], [7.987, 1.631, 8.449], [7.657, 6.452, 5.683], [0.04, 3.918, 9.091], [5.44, 9.821, 7.58], [5.764, 9.775, 5.973], [8.961, 4.293, 8.73], [1.283, 0.174, 12.429], [6.566, 8.019, 12.057], [1.296, 1.688, 9.198], [3.611, 1.467, 6.055], [2.461, 5.691, 5.542], [5.125, 5.5, 12.904], [8.666, 0.412, 7.652], [9.45, 0.801, 10.874], [1.766, 6.825, 7.788], [1.173, 0.041, 9.199], [6.324, 6.992, 7.727], [8.017, 4.33, 10.064], [4.984, 1.644, 15.939], [6.371, 1.542, 8.522], [6.106, 6.777, 6.122], [9.125, 0.134, 12.336], [8.414, 3.063, 7.8], [5.112, 5.533, 5.719], [2.371, 10.032, 10.172], [1.471, 6.856, 6.179], [6.346, 7.864, 10.422], [10.282, 10.223, 10.001], [4.819, 0.511, 5.378], [3.457, 2.092, 15.969], [8.879, 8.308, 7.059], [3.722, 3.246, 10.041], [3.632, 4.993, 7.765], [3.628, 3.132, 5.732], [3.469, 9.33, 12.553], [10.206, 2.178, 11.21], [0.015, 10.08, 13.168], [5.314, 7.135, 12.766], [1.202, 9.896, 6.125], [1.726, 8.403, 5.645], [6.531, 4.355, 10.715], [1.096, 9.805, 7.729], [4.09, 7.516, 8.808], [7.354, 10.024, 5.646], [5.939, 2.841, 11.005], [1.577, 3.727, 11.22], [0.699, 2.885, 10.157], [10.402, 6.494, 5.912], [4.066, 9.32, 24.188], [9.323, 9.315, 24.2], [5.213, 0.567, 24.622], [2.623, 9.206, 20.309], [4.199, 2.658, 18.914], [0.286, 2.315, 22.804], [1.658, 2.512, 18.599], [5.538, 5.819, 22.803], [5.209, 4.07, 24.617], [9.324, 4.018, 20.436], [4.062, 5.817, 24.187], [8.069, 2.315, 22.617], [8.283, 9.546, 20.569], [1.404, 0.567, 23.086], [6.775, 3.883, 21.061], [10.029, 6.069, 16.578], [1.969, 5.227, 18.734], [8.515, 6.0, 20.382], [0.289, 9.317, 22.805], [8.064, 5.819, 22.616], [2.068, 0.566, 20.799], [9.304, 7.836, 20.305], [3.995, 4.062, 20.914], [1.399, 7.566, 23.082], [5.5, 4.17, 19.526], [2.809, 2.434, 20.344], [6.947, 5.788, 19.244], [2.773, 0.572, 24.561], [8.011, 2.878, 16.967], [10.466, 7.562, 24.615], [2.713, 5.679, 20.511], [5.208, 7.568, 24.619], [2.358, 8.652, 18.355], [6.907, 0.606, 21.018], [8.027, 0.568, 24.579], [6.029, 5.124, 16.053], [4.063, 2.317, 24.19], [4.494, 8.995, 20.045], [2.812, 5.814, 22.598], [0.639, 4.372, 16.593], [1.4, 4.065, 23.083], [2.818, 9.328, 22.6], [5.329, 0.609, 17.338], [5.544, 9.32, 22.808], [8.098, 2.265, 20.478], [4.842, 4.78, 17.519], [2.769, 4.068, 24.556], [9.321, 2.313, 24.2], [0.284, 5.814, 22.8], [8.001, 4.827, 16.431], [8.023, 7.568, 24.573], [6.654, 4.068, 23.099], [10.466, 4.064, 24.618], [9.661, 2.547, 17.994], [2.816, 2.315, 22.599], [9.339, 0.642, 20.229], [2.77, 7.569, 24.551], [9.711, 5.727, 18.539], [5.727, 7.585, 19.402], [7.024, 2.777, 18.79], [9.318, 5.813, 24.199], [6.881, 7.71, 20.982], [8.023, 4.066, 24.573], [8.073, 9.325, 22.617], [0.268, 4.007, 18.989], [10.47, 0.564, 24.62], [1.803, 7.493, 20.952], [6.658, 0.568, 23.102], [4.443, 6.185, 19.724], [5.543, 2.317, 22.809], [6.653, 7.568, 23.1], [1.088, 10.107, 16.864], [8.443, 7.632, 16.917], [3.032, 8.785, 15.883], [9.076, 7.749, 13.675], [1.447, 3.966, 20.885], [6.667, 7.0, 15.104], [0.919, 7.558, 16.602], [5.97, 7.15, 17.334], [8.92, 2.181, 15.338], [6.893, 9.498, 18.684], [2.918, 3.801, 17.288], [10.366, 8.43, 13.038], [8.448, 8.842, 14.51], [6.506, 9.225, 16.219], [1.859, 8.785, 16.894], [7.806, 0.625, 16.936], [7.055, 7.714, 16.388], [4.63, 9.108, 14.222], [6.507, 4.962, 12.225], [3.528, 1.425, 11.942], [4.922, 5.078, 14.432], [0.376, 1.553, 16.328], [7.903, 0.442, 14.376], [5.508, 0.675, 14.745], [6.633, 10.314, 17.424]]}, "structure_after_r2SCAN": {"cell_angstrom": [10.5, 10.5, 30.0], "elements": "O O O Si O Si O Si O O O Si Si O Si O Si O O Si O O O Si Si O O O Si Si O Si O Si O Si O Si O Si O O Si O Si O O O O Si O O O O O O O O O O Si O Si O Si O O O O O Si O Hf Hf O Hf O O O O O O Hf O Hf Hf O Hf O Hf O O O O O Hf Hf Hf O O Hf O Hf O O O O Hf Hf O O O Hf O O O Hf O O Hf O O O Hf O O O O O O Hf O Hf O O O Hf O O Hf O O Hf O O O P O O O O O O Dy O O O P O P Dy O O O Dy Dy O P", "tags": "111010011010001111101001000000111001010101100100101101010011110010001110222112122122121111221112111212121121212122121122212221212111212212121221111111111111111111111111", "positions_angstrom": [[2.589, 5.736, 10.032], [5.91, 2.746, 15.953], [4.706, 0.601, 10.024], [3.048, 6.274, 8.61], [5.657, 5.42, 9.783], [3.704, 4.766, 6.144], [3.866, 1.414, 7.655], [4.472, 2.03, 10.79], [10.222, 0.124, 14.566], [5.513, 8.206, 5.53], [9.44, 6.41, 14.4], [8.765, 9.824, 6.463], [5.03, 0.634, 8.472], [2.208, 0.648, 5.706], [2.708, 10.424, 11.723], [6.38, 9.359, 12.804], [5.633, 6.982, 9.205], [8.059, 7.341, 12.429], [8.214, 1.314, 10.017], [8.962, 6.721, 6.654], [3.822, 4.854, 12.1], [8.94, 5.704, 7.933], [10.147, 10.12, 5.618], [2.946, 4.404, 10.841], [7.987, 1.631, 8.449], [7.657, 6.452, 5.683], [0.04, 3.918, 9.091], [5.44, 9.821, 7.58], [5.764, 9.775, 5.973], [8.961, 4.293, 8.73], [1.238, 0.083, 12.41], [6.545, 7.97, 12.044], [1.272, 1.675, 9.184], [3.611, 1.467, 6.055], [2.461, 5.691, 5.542], [5.099, 5.451, 12.881], [8.666, 0.412, 7.652], [9.436, 0.761, 10.868], [1.766, 6.825, 7.788], [1.16, 0.03, 9.199], [6.324, 6.992, 7.727], [8.001, 4.31, 10.054], [4.843, 1.483, 15.871], [6.371, 1.542, 8.522], [6.106, 6.777, 6.122], [9.087, 0.06, 12.299], [8.414, 3.063, 7.8], [5.112, 5.533, 5.719], [2.359, 10.019, 10.158], [1.471, 6.856, 6.179], [6.346, 7.855, 10.402], [10.264, 10.199, 9.973], [4.819, 0.511, 5.378], [3.312, 1.903, 15.875], [8.879, 8.308, 7.059], [3.684, 3.219, 10.0], [3.632, 4.993, 7.765], [3.628, 3.132, 5.732], [3.467, 9.293, 12.51], [10.207, 2.132, 11.204], [-0.036, 9.996, 13.153], [5.273, 7.082, 12.71], [1.202, 9.896, 6.125], [1.726, 8.403, 5.645], [6.511, 4.333, 10.704], [1.096, 9.805, 7.729], [4.09, 7.516, 8.808], [7.354, 10.024, 5.646], [5.895, 2.824, 10.994], [1.556, 3.708, 11.214], [0.68, 2.865, 10.154], [10.402, 6.494, 5.912], [3.892, 9.081, 24.092], [9.149, 9.076, 24.104], [5.039, 0.328, 24.526], [2.471, 8.973, 20.236], [3.998, 2.465, 18.782], [0.113, 2.076, 22.708], [1.466, 2.295, 18.458], [5.365, 5.58, 22.707], [5.035, 3.831, 24.521], [9.134, 3.81, 20.356], [3.888, 5.577, 24.092], [7.895, 2.076, 22.521], [8.114, 9.319, 20.479], [1.23, 0.328, 22.99], [6.59, 3.656, 20.961], [9.886, 5.862, 16.526], [1.81, 5.003, 18.652], [8.319, 5.787, 20.304], [0.116, 9.078, 22.709], [7.89, 5.58, 22.521], [1.902, 0.336, 20.683], [9.128, 7.613, 20.218], [3.817, 3.818, 20.82], [1.225, 7.327, 22.986], [5.318, 3.949, 19.434], [2.628, 2.2, 20.228], [6.786, 5.558, 19.118], [2.599, 0.333, 24.465], [7.856, 2.709, 16.906], [10.292, 7.322, 24.519], [2.554, 5.451, 20.422], [5.035, 7.328, 24.523], [2.235, 8.419, 18.273], [6.728, 0.385, 20.914], [7.853, 0.328, 24.483], [5.902, 4.977, 16.026], [3.89, 2.077, 24.094], [4.341, 8.775, 19.969], [2.638, 5.574, 22.503], [0.442, 4.148, 16.526], [1.226, 3.826, 22.987], [2.644, 9.089, 22.504], [5.174, 0.424, 17.246], [5.37, 9.081, 22.713], [7.916, 2.035, 20.384], [4.66, 4.612, 17.428], [2.596, 3.829, 24.46], [9.147, 2.074, 24.104], [0.11, 5.575, 22.704], [7.871, 4.661, 16.367], [7.85, 7.329, 24.478], [6.48, 3.829, 23.003], [10.292, 3.825, 24.522], [9.456, 2.334, 17.986], [2.643, 2.076, 22.503], [9.163, 0.415, 20.144], [2.596, 7.33, 24.455], [9.569, 5.536, 18.472], [5.55, 7.363, 19.306], [6.824, 2.554, 18.698], [9.144, 5.574, 24.103], [6.705, 7.456, 20.88], [7.849, 3.827, 24.477], [7.899, 9.086, 22.522], [0.09, 3.803, 18.929], [10.296, 0.325, 24.524], [1.652, 7.257, 20.855], [6.485, 0.329, 23.007], [4.29, 5.955, 19.654], [5.369, 2.078, 22.714], [6.48, 7.329, 23.004], [0.965, 9.884, 16.79], [8.317, 7.474, 16.867], [2.92, 8.578, 15.811], [9.034, 7.648, 13.649], [1.27, 3.726, 20.78], [6.599, 6.844, 15.008], [0.806, 7.341, 16.517], [5.838, 6.962, 17.221], [8.772, 2.017, 15.3], [6.72, 9.3, 18.59], [2.741, 3.614, 17.185], [10.315, 8.344, 13.011], [8.4, 8.72, 14.503], [6.367, 9.047, 16.134], [1.738, 8.567, 16.817], [7.654, 0.446, 16.868], [6.945, 7.546, 16.303], [4.545, 8.974, 14.23], [6.493, 4.917, 12.221], [3.463, 1.409, 11.914], [4.828, 5.004, 14.385], [0.236, 1.367, 16.377], [7.784, 0.3, 14.335], [5.398, 0.524, 14.683], [6.48, 10.134, 17.345]]}, "notes_on_the_results": {"known_limit": "Where our DFT code holds a lanthanide's 4f shell in the core, it uses pslibrary's PAW files with an added f projector. That projector was set by agreement with VASP, so a repeat in VASP isn't wholly independent. "}, "run_times": ["melt and quench of 2 cells with the learned potential PET-MAD, 64 runs (168 atoms): 2,572 to 6,268 s each on 4 vCPUs (AMD EPYC, Intel Xeon).", "r²SCAN relaxation in our DFT code, 128 runs (168 atoms): 143 to 1,090 s each on 16 vCPUs (AMD EPYC, Intel Xeon).", "HSE06 single point in our DFT code, 4 runs (168 atoms): 658 to 1,428 s each on 16 vCPUs (AMD EPYC, Intel Xeon)."]}